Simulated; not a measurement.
{"material": "amorphous Sc₀.₉Hf₀.₁O₁.₅₅ on InP", "family": "amorphous insulators on silicon, germanium and other cubic channels", "design": {"channel": "InP", "host": "Sc", "guest": "Hf", "share": 0.1, "nitrogen": 0}, "what": "one periodic stack of amorphous Sc₀.₉Hf₀.₁O₁.₅₅ and InP(001), with two interfaces", "formula": "Hf6In48Sc52O102P40", "method": "A stack is periodic, with two abrupt interfaces on InP(001), and has no native oxide, interlayer, hydrogen or fixed charge. Both of the channel's faces end in In. The insulator has just enough extra anions to take the electrons of the faces' cut bonds. The insulator was melted and quenched between the faces by the learned potential PET-MAD, with every mass set to 25 u, under restraints that keep the channel whole, its back bonds free of anions, the anions apart and the film unpolarised. Then r²SCAN relaxed it for up to about eight steps at one k-point, with the channel's inner planes held, and lined up the two sides by the potentials at their atoms. The insulator's edges are medians over 6 cells of the glass alone, which PET-MAD quenched and r²SCAN relaxed. They are from PBE0 with 1/ε∞ of exact exchange, in one snapshot of PET-MAD's zero-point and 300 K vibrations. The channel's edges are HSE06's at r²SCAN's lattice, with the valence edge raised as spin–orbit coupling raises r²SCAN's. The code is our DFT code, but for the channel's lattice and spin–orbit shift and the glass's ε∞, which are VASP's.", "check_against_measurements": {"summary": "This method failed its check, against internal photoemission from one group on 12 channels and photoemission from seven groups on silicon. Between channels, a change in the insulator's conduction edge over the channel's valence edge was 0.68 eV off (root mean square), where 0.5 was allowed and predicting no change gives 0.70. A change of insulator was 0.69 eV off for electrons, against 0.64, and 0.87 for holes, against 0.92. Without silica, both were about twice as far off as predicting no change. Against internal photoemission, the conduction edges of insulators other than silica lay 0.5 eV too low on silicon, on average, and 0.5 eV too high on germanium. Barriers for holes were 0.7 eV too high on average, and Al₂O₃'s and HfO₂'s on silicon 0.9 to 2.3 eV too high. Nine of the alloy channels weren't compared, SiGe among them. The channel's gap, which the barrier for electrons subtracts, is unchecked, as are the density, the permittivity and the bonds.", "properties": {}}, "caveats": ["The potential feels no long-range field, and it sets where the ions near the interface end up, and so the interface's dipole. Melting eight pairs again in r²SCAN moved their mean barriers by up to 0.7 eV, and the standard errors leave that out.", "A stack has a gap if r²SCAN gives it over 0.3 eV at its one k-point. The others are averaged in, and the mean is unsound if they are the majority.", "By our own rule, a cell is partly crystallised if its cations' strongest Bragg peak is over half a perfect crystal's. Glassy ones have 0.15 to 0.4 of it, and some lie between.", "The hybrid's gaps of these glasses can miss those of real films by about 2 eV either way. Silica's is 9.9 eV against a measured 8.9 (Afanas'ev and Stesmans, 2000)."], "this_stack": {"electron_barrier_ev": 2.869, "hole_barrier_ev": 1.649, "r2scan_gap_at_one_k_point_ev": 1.767}, "mean_of_all_stacks": {"electron_barrier_ev": 2.581, "hole_barrier_ev": 1.937, "percent_with_a_gap": 100.0}, "partly_crystallised": false, "strongest_bragg_peak_of_the_cations": 0.259, "mean_atom_of_the_channel_faces": {"bonds_to_insulator_anions": 2.25, "bonds_to_insulator_cations": 0.25, "bonds_along_the_face": 0.0, "share_with_under_four_bonds": 0.062}, "largest_force_left_ev_angstrom": 0.042, "quench_ps": 14.1, "structure_from_learned_potential": {"lattice_angstrom": [[11.81, 0.0, 0.0], [0.0, 11.81, 0.0], [0.0, 0.0, 32.937]], "sites_fractional": [["In", 0.0349, 0.0248, 0.4454], ["In", 0.2705, 0.2718, 0.4419], ["In", 0.9797, 0.4868, 0.4552], ["In", 0.2817, 0.7777, 0.4463], ["In", 0.5187, 0.0314, 0.4435], ["In", 0.7478, 0.2708, 0.4484], ["In", 0.5183, 0.4849, 0.459], ["In", 0.7523, 0.7432, 0.465], ["P", 0.1223, 0.3881, 0.406], ["P", 0.3828, 0.1348, 0.3974], ["P", 0.1334, 0.8758, 0.4014], ["P", 0.3864, 0.6228, 0.4087], ["P", 0.628, 0.3899, 0.4011], ["P", 0.8795, 0.1317, 0.4084], ["P", 0.6331, 0.8712, 0.4113], ["P", 0.8749, 0.6325, 0.4099], ["In", 0.004, 0.2542, 0.36], ["In", 0.2547, 0.0042, 0.3566], ["In", 0.9998, 0.7485, 0.3601], ["In", 0.2536, 0.5092, 0.3603], ["In", 0.5096, 0.26, 0.3561], ["In", 0.7535, 0.9999, 0.3618], ["In", 0.5042, 0.7528, 0.361], ["In", 0.7589, 0.5123, 0.3591], ["P", 0.125, 0.125, 0.3137], ["P", 0.375, 0.375, 0.3137], ["P", 0.125, 0.625, 0.3137], ["P", 0.375, 0.875, 0.3137], ["P", 0.625, 0.125, 0.3137], ["P", 0.875, 0.375, 0.3137], ["P", 0.625, 0.625, 0.3137], ["P", 0.875, 0.875, 0.3137], ["In", 0.0, 0.0, 0.2689], ["In", 0.25, 0.25, 0.2689], ["In", 0.0, 0.5, 0.2689], ["In", 0.25, 0.75, 0.2689], ["In", 0.5, 0.0, 0.2689], ["In", 0.75, 0.25, 0.2689], ["In", 0.5, 0.5, 0.2689], ["In", 0.75, 0.75, 0.2689], ["P", 0.125, 0.375, 0.2241], ["P", 0.375, 0.125, 0.2241], ["P", 0.125, 0.875, 0.2241], ["P", 0.375, 0.625, 0.2241], ["P", 0.625, 0.375, 0.2241], ["P", 0.875, 0.125, 0.2241], ["P", 0.625, 0.875, 0.2241], ["P", 0.875, 0.625, 0.2241], ["In", 0.0, 0.25, 0.1793], ["In", 0.25, 0.0, 0.1793], ["In", 0.0, 0.75, 0.1793], ["In", 0.25, 0.5, 0.1793], ["In", 0.5, 0.25, 0.1793], ["In", 0.75, 0.0, 0.1793], ["In", 0.5, 0.75, 0.1793], ["In", 0.75, 0.5, 0.1793], ["P", 0.125, 0.125, 0.1345], ["P", 0.375, 0.375, 0.1345], ["P", 0.125, 0.625, 0.1345], ["P", 0.375, 0.875, 0.1345], ["P", 0.625, 0.125, 0.1345], ["P", 0.875, 0.375, 0.1345], ["P", 0.625, 0.625, 0.1345], ["P", 0.875, 0.875, 0.1345], ["In", 0.0032, 0.9989, 0.0898], ["In", 0.2485, 0.2522, 0.0859], ["In", 0.0069, 0.4942, 0.0879], ["In", 0.2565, 0.7449, 0.0918], ["In", 0.5018, 0.995, 0.0896], ["In", 0.7581, 0.2427, 0.0898], ["In", 0.5056, 0.4941, 0.0911], ["In", 0.7516, 0.7488, 0.0887], ["P", 0.1344, 0.384, 0.0365], ["P", 0.3761, 0.1163, 0.0418], ["P", 0.1375, 0.8729, 0.0473], ["P", 0.3889, 0.6269, 0.0486], ["P", 0.6287, 0.3684, 0.0471], ["P", 0.8855, 0.1233, 0.0437], ["P", 0.6173, 0.8626, 0.0447], ["P", 0.8799, 0.6208, 0.0426], ["In", 0.0024, 0.2543, 0.9929], ["In", 0.2805, 0.9629, 0.999], ["In", 0.0306, 0.729, 0.0056], ["In", 0.2727, 0.5297, 0.9954], ["In", 0.5151, 0.2358, 0.0018], ["In", 0.7384, 0.0003, 0.0064], ["In", 0.5093, 0.7249, 0.9932], ["In", 0.7549, 0.4888, 0.0007], ["O", 0.5518, 0.51, 0.5725], ["O", 0.4157, 0.495, 0.7734], ["O", 0.5874, 0.1533, 0.559], ["Sc", 0.7508, 0.454, 0.5276], ["O", 0.3973, 0.99, 0.5853], ["Sc", 0.5481, 0.2109, 0.694], ["O", 0.5466, 0.8314, 0.6567], ["O", 0.3076, 0.1707, 0.6259], ["O", 0.42, 0.8758, 0.9696], ["Sc", 0.1037, 0.3286, 0.8427], ["Sc", 0.2099, 0.0401, 0.6031], ["O", 0.0347, 0.49, 0.834], ["O", 0.8718, 0.7353, 0.8802], ["Sc", 0.8383, 0.1569, 0.6866], ["O", 0.2048, 0.1456, 0.5534], ["Sc", 0.8794, 0.8358, 0.6975], ["O", 0.4878, 0.2894, 0.8502], ["O", 0.1706, 0.137, 0.4623], ["O", 0.6133, 0.3697, 0.5032], ["O", 0.6213, 0.1586, 0.4686], ["O", 0.6964, 0.7137, 0.5793], ["O", 0.1656, 0.6528, 0.973], ["O", 0.3071, 0.7039, 0.6444], ["Sc", 0.9001, 0.379, 0.6153], ["O", 0.9052, 0.6974, 0.7346], ["O", 0.7585, 0.4892, 0.871], ["O", 0.0495, 0.3692, 0.5825], ["O", 0.4793, 0.6772, 0.7253], ["Sc", 0.0174, 0.8423, 0.5395], ["Sc", 0.5197, 0.464, 0.9454], ["Sc", 0.4371, 0.1306, 0.8489], ["O", 0.5534, 0.5524, 0.66], ["O", 0.2143, 0.9516, 0.9383], ["Sc", 0.4519, 0.9094, 0.533], ["O", 0.7031, 0.5708, 0.7284], ["Sc", 0.9967, 0.6484, 0.8478], ["Sc", 0.1435, 0.477, 0.675], ["O", 0.324, 0.88, 0.4931], ["O", 0.0249, 0.8197, 0.9517], ["O", 0.1855, 0.3386, 0.7236], ["O", 0.4422, 0.7692, 0.5682], ["O", 0.8476, 0.3872, 0.4824], ["Sc", 0.8561, 0.4419, 0.8191], ["O", 0.0896, 0.9434, 0.4974], ["O", 0.7523, 0.2128, 0.8833], ["Sc", 0.7509, 0.8657, 0.5525], ["O", 0.8531, 0.3557, 0.9751], ["O", 0.6546, 0.1415, 0.9772], ["O", 0.1515, 0.1909, 0.9604], ["O", 0.541, 0.3617, 0.722], ["O", 0.4033, 0.3411, 0.9654], ["Sc", 0.6936, 0.3801, 0.7484], ["Sc", 0.464, 0.16, 0.6031], ["O", 0.4208, 0.8085, 0.8116], ["Sc", 0.4616, 0.5028, 0.7106], ["Hf", 0.1417, 0.7442, 0.6302], ["O", 0.931, 0.3, 0.8377], ["Sc", 0.2417, 0.4998, 0.7618], ["Sc", 0.0273, 0.0853, 0.7633], ["O", 0.7427, 0.3496, 0.5807], ["O", 0.6073, 0.0961, 0.6421], ["O", 0.6052, 0.844, 0.5176], ["O", 0.9224, 0.1517, 0.9434], ["Sc", 0.5747, 0.8475, 0.8367], ["O", 0.7134, 0.2334, 0.7137], ["O", 0.3704, 0.1882, 0.7119], ["O", 0.2944, 0.5378, 0.7036], ["O", 0.9415, 0.9744, 0.8848], ["Sc", 0.2846, 0.2555, 0.9285], ["O", 0.0791, 0.5841, 0.6316], ["Sc", 0.8339, 0.6627, 0.6055], ["Hf", 0.147, 0.9421, 0.6937], ["O", 0.2349, 0.897, 0.6354], ["Sc", 0.4445, 0.6567, 0.8926], ["Sc", 0.2537, 0.2322, 0.7677], ["O", 0.8574, 0.83, 0.506], ["O", 0.1382, 0.705, 0.8759], ["O", 0.0135, 0.8573, 0.6539], ["Sc", 0.7289, 0.6492, 0.8591], ["Sc", 0.3761, 0.4224, 0.8454], ["O", 0.9203, 0.0467, 0.8087], ["Sc", 0.9059, 0.8895, 0.8294], ["O", 0.7082, 0.823, 0.7209], ["O", 0.697, 0.3665, 0.8072], ["O", 0.8163, 0.9885, 0.6725], ["Sc", 0.9087, 0.1499, 0.8593], ["O", 0.7911, 0.0166, 0.5796], ["Sc", 0.6457, 0.3583, 0.8666], ["Sc", 0.6359, 0.9571, 0.6821], ["O", 0.8643, 0.4263, 0.7531], ["O", 0.0114, 0.9264, 0.7324], ["O", 0.1439, 0.7506, 0.6984], ["Sc", 0.7499, 0.7066, 0.7698], ["Sc", 0.4594, 0.6538, 0.7868], ["O", 0.3326, 0.7975, 0.8913], ["Sc", 0.9313, 0.9706, 0.6151], ["Sc", 0.8839, 0.855, 0.9231], ["Hf", 0.6224, 0.4396, 0.6214], ["O", 0.7702, 0.8969, 0.9601], ["O", 0.641, 0.3508, 0.9349], ["O", 0.3546, 0.6039, 0.8431], ["O", 0.4035, 0.6054, 0.9508], ["Hf", 0.7643, 0.2333, 0.9426], ["O", 0.0942, 0.2302, 0.7887], ["O", 0.4222, 0.0775, 0.4988], ["O", 0.0631, 0.9649, 0.5789], ["O", 0.9609, 0.1908, 0.724], ["O", 0.2538, 0.3619, 0.8846], ["O", 0.5087, 0.4918, 0.886], ["O", 0.0602, 0.5483, 0.5044], ["Hf", 0.5126, 0.2283, 0.5121], ["O", 0.2453, 0.6781, 0.7726], ["O", 0.4483, 0.5821, 0.5049], ["O", 0.8953, 0.5317, 0.5709], ["O", 0.0808, 0.5327, 0.7391], ["O", 0.3949, 0.3467, 0.4805], ["O", 0.4077, 0.2883, 0.5605], ["O", 0.2057, 0.3523, 0.6431], ["Sc", 0.8585, 0.5479, 0.7002], ["O", 0.1886, 0.0802, 0.7339], ["Sc", 0.0107, 0.3507, 0.7378], ["Sc", 0.3911, 0.9454, 0.9133], ["O", 0.3599, 0.1132, 0.7955], ["Sc", 0.0693, 0.7024, 0.7518], ["O", 0.6902, 0.6031, 0.499], ["O", 0.9755, 0.4128, 0.6792], ["O", 0.5428, 0.0428, 0.721], ["Sc", 0.6276, 0.6939, 0.6852], ["O", 0.0316, 0.7771, 0.8081], ["O", 0.8936, 0.8176, 0.5864], ["Sc", 0.3828, 0.0341, 0.7399], ["O", 0.62, 0.5821, 0.9754], ["O", 0.507, 0.9827, 0.8668], ["O", 0.3098, 0.8964, 0.7145], ["O", 0.0805, 0.1723, 0.8767], ["O", 0.7459, 0.8451, 0.8169], ["O", 0.2444, 0.4667, 0.562], ["O", 0.588, 0.7424, 0.8843], ["Sc", 0.3141, 0.7214, 0.7064], ["Sc", 0.4012, 0.4565, 0.542], ["O", 0.1175, 0.0798, 0.6558], ["O", 0.2517, 0.3718, 0.8054], ["O", 0.7801, 0.4854, 0.6444], ["Hf", 0.0777, 0.5331, 0.5629], ["Sc", 0.263, 0.7433, 0.8328], ["Sc", 0.2244, 0.2119, 0.6776], ["Sc", 0.5652, 0.6705, 0.5419], ["Sc", 0.181, 0.7719, 0.9275], ["Sc", 0.0739, 0.0743, 0.923], ["O", 0.3544, 0.118, 0.9031], ["O", 0.6147, 0.6698, 0.8078], ["O", 0.5414, 0.2999, 0.6371], ["O", 0.8075, 0.699, 0.664], ["Sc", 0.4043, 0.8346, 0.6212], ["O", 0.1082, 0.7169, 0.5691], ["Sc", 0.2172, 0.3029, 0.5847], ["O", 0.8609, 0.2111, 0.6306], ["Sc", 0.2328, 0.0456, 0.5065], ["Sc", 0.7207, 0.1612, 0.5973], ["O", 0.8428, 0.6194, 0.8124]]}, "structure_after_r2scan": {"lattice_angstrom": [[11.81, 0.0, 0.0], [0.0, 11.81, 0.0], [0.0, 0.0, 32.937]], "sites_fractional": [["In", 0.0248, 0.0164, 0.4438], ["In", 0.2616, 0.2638, 0.4416], ["In", 0.968, 0.4786, 0.4537], ["In", 0.2723, 0.7681, 0.4462], ["In", 0.5078, 0.0227, 0.4434], ["In", 0.7337, 0.2647, 0.4494], ["In", 0.5239, 0.4885, 0.4607], ["In", 0.7356, 0.733, 0.4628], ["P", 0.1168, 0.3849, 0.4057], ["P", 0.3771, 0.1308, 0.3968], ["P", 0.1282, 0.87, 0.4006], ["P", 0.3848, 0.6193, 0.4087], ["P", 0.6213, 0.3867, 0.4012], ["P", 0.8714, 0.1294, 0.4084], ["P", 0.6255, 0.8673, 0.4103], ["P", 0.8677, 0.6282, 0.4091], ["In", 0.9998, 0.25, 0.3603], ["In", 0.25, 0.9994, 0.3568], ["In", 0.9951, 0.7437, 0.3598], ["In", 0.2516, 0.5065, 0.3607], ["In", 0.5056, 0.2562, 0.3565], ["In", 0.7493, 0.9969, 0.3619], ["In", 0.4993, 0.7489, 0.3606], ["In", 0.7541, 0.5067, 0.3592], ["P", 0.125, 0.125, 0.3137], ["P", 0.375, 0.375, 0.3137], ["P", 0.125, 0.625, 0.3137], ["P", 0.375, 0.875, 0.3137], ["P", 0.625, 0.125, 0.3137], ["P", 0.875, 0.375, 0.3137], ["P", 0.625, 0.625, 0.3137], ["P", 0.875, 0.875, 0.3137], ["In", 0.0, 0.0, 0.2689], ["In", 0.25, 0.25, 0.2689], ["In", 0.0, 0.5, 0.2689], ["In", 0.25, 0.75, 0.2689], ["In", 0.5, 0.0, 0.2689], ["In", 0.75, 0.25, 0.2689], ["In", 0.5, 0.5, 0.2689], ["In", 0.75, 0.75, 0.2689], ["P", 0.125, 0.375, 0.2241], ["P", 0.375, 0.125, 0.2241], ["P", 0.125, 0.875, 0.2241], ["P", 0.375, 0.625, 0.2241], ["P", 0.625, 0.375, 0.2241], ["P", 0.875, 0.125, 0.2241], ["P", 0.625, 0.875, 0.2241], ["P", 0.875, 0.625, 0.2241], ["In", 0.0, 0.25, 0.1793], ["In", 0.25, 0.0, 0.1793], ["In", 0.0, 0.75, 0.1793], ["In", 0.25, 0.5, 0.1793], ["In", 0.5, 0.25, 0.1793], ["In", 0.75, 0.0, 0.1793], ["In", 0.5, 0.75, 0.1793], ["In", 0.75, 0.5, 0.1793], ["P", 0.125, 0.125, 0.1345], ["P", 0.375, 0.375, 0.1345], ["P", 0.125, 0.625, 0.1345], ["P", 0.375, 0.875, 0.1345], ["P", 0.625, 0.125, 0.1345], ["P", 0.875, 0.375, 0.1345], ["P", 0.625, 0.625, 0.1345], ["P", 0.875, 0.875, 0.1345], ["In", 0.9998, 0.002, 0.0898], ["In", 0.2462, 0.2535, 0.0852], ["In", 0.0042, 0.496, 0.0869], ["In", 0.2532, 0.7482, 0.0914], ["In", 0.4991, 0.9966, 0.089], ["In", 0.7547, 0.2453, 0.0891], ["In", 0.5023, 0.4973, 0.0905], ["In", 0.7491, 0.7502, 0.0885], ["P", 0.1303, 0.3847, 0.0352], ["P", 0.3696, 0.1138, 0.0408], ["P", 0.1305, 0.874, 0.0468], ["P", 0.3848, 0.6308, 0.0477], ["P", 0.6226, 0.3694, 0.0461], ["P", 0.8805, 0.1238, 0.0429], ["P", 0.6137, 0.8632, 0.0442], ["P", 0.8708, 0.6185, 0.0416], ["In", 0.9937, 0.2546, 0.9915], ["In", 0.2705, 0.9614, 0.997], ["In", 0.0184, 0.7336, 0.0055], ["In", 0.2616, 0.5377, 0.9954], ["In", 0.5066, 0.2364, 0.0013], ["In", 0.7321, 0.0026, 0.0049], ["In", 0.5044, 0.7286, 0.9918], ["In", 0.744, 0.488, 0.9973], ["O", 0.5254, 0.4984, 0.5709], ["O", 0.3908, 0.4862, 0.7725], ["O", 0.5646, 0.1416, 0.5585], ["Sc", 0.7407, 0.4444, 0.5278], ["O", 0.3714, 0.9808, 0.5845], ["Sc", 0.5233, 0.2009, 0.6933], ["O", 0.5217, 0.8208, 0.6551], ["O", 0.2816, 0.1615, 0.6242], ["O", 0.4085, 0.8727, 0.9674], ["Sc", 0.0825, 0.3214, 0.8406], ["Sc", 0.185, 0.0294, 0.6016], ["O", 0.0137, 0.4854, 0.8326], ["O", 0.8481, 0.7352, 0.8781], ["Sc", 0.8132, 0.1451, 0.6858], ["O", 0.1826, 0.1348, 0.5515], ["Sc", 0.8535, 0.8254, 0.696], ["O", 0.4693, 0.2829, 0.8488], ["O", 0.1613, 0.1268, 0.4599], ["O", 0.605, 0.3571, 0.5017], ["O", 0.6088, 0.1498, 0.4681], ["O", 0.6767, 0.6953, 0.5761], ["O", 0.1517, 0.6572, 0.9724], ["O", 0.2812, 0.6927, 0.6427], ["Sc", 0.8779, 0.3657, 0.6151], ["O", 0.8804, 0.6862, 0.7326], ["O", 0.7409, 0.4851, 0.8695], ["O", 0.0244, 0.3581, 0.5805], ["O", 0.4545, 0.6659, 0.7235], ["Sc", 0.9968, 0.8308, 0.5378], ["Sc", 0.505, 0.4622, 0.9445], ["Sc", 0.417, 0.1243, 0.8466], ["O", 0.5315, 0.5396, 0.6589], ["O", 0.1988, 0.9486, 0.9371], ["Sc", 0.4353, 0.9041, 0.533], ["O", 0.6784, 0.5608, 0.727], ["Sc", 0.9734, 0.643, 0.8471], ["Sc", 0.1182, 0.4658, 0.6739], ["O", 0.3092, 0.8724, 0.4929], ["O", 0.0041, 0.8221, 0.9513], ["O", 0.1592, 0.3282, 0.7218], ["O", 0.4217, 0.7622, 0.5674], ["O", 0.8371, 0.3809, 0.482], ["Sc", 0.8349, 0.437, 0.8173], ["O", 0.0733, 0.9332, 0.4963], ["O", 0.7361, 0.2117, 0.8826], ["Sc", 0.7305, 0.8503, 0.551], ["O", 0.8473, 0.3576, 0.9726], ["O", 0.6469, 0.1441, 0.977], ["O", 0.1375, 0.1886, 0.9578], ["O", 0.5163, 0.3508, 0.722], ["O", 0.3955, 0.3328, 0.9629], ["Sc", 0.6699, 0.37, 0.7476], ["Sc", 0.439, 0.1522, 0.602], ["O", 0.3956, 0.8008, 0.8093], ["Sc", 0.4377, 0.4918, 0.7094], ["Hf", 0.1155, 0.7333, 0.629], ["O", 0.9108, 0.2932, 0.8331], ["Sc", 0.2159, 0.4905, 0.7605], ["Sc", 0.0053, 0.0739, 0.7616], ["O", 0.7214, 0.3392, 0.5796], ["O", 0.5823, 0.0855, 0.6413], ["O", 0.5849, 0.8325, 0.5163], ["O", 0.9077, 0.1481, 0.9434], ["Sc", 0.5515, 0.8398, 0.8339], ["O", 0.6891, 0.2237, 0.7125], ["O", 0.345, 0.1783, 0.7104], ["O", 0.2701, 0.5262, 0.7023], ["O", 0.9216, 0.9711, 0.8835], ["Sc", 0.2728, 0.2514, 0.927], ["O", 0.0519, 0.5728, 0.6298], ["Sc", 0.8117, 0.6477, 0.6047], ["Hf", 0.1225, 0.9304, 0.692], ["O", 0.2082, 0.8857, 0.6335], ["Sc", 0.4223, 0.6495, 0.8915], ["Sc", 0.2309, 0.2226, 0.7658], ["O", 0.8386, 0.8161, 0.5048], ["O", 0.1137, 0.7054, 0.8743], ["O", 0.988, 0.8452, 0.6527], ["Sc", 0.7056, 0.6445, 0.8576], ["Sc", 0.3567, 0.4149, 0.843], ["O", 0.8976, 0.0376, 0.807], ["Sc", 0.8812, 0.881, 0.8286], ["O", 0.6828, 0.8129, 0.7195], ["O", 0.6751, 0.3621, 0.8067], ["O", 0.7907, 0.9771, 0.6708], ["Sc", 0.8877, 0.144, 0.8563], ["O", 0.7659, 0.0016, 0.5788], ["Sc", 0.6264, 0.3544, 0.866], ["Sc", 0.6102, 0.9464, 0.6811], ["O", 0.84, 0.418, 0.7512], ["O", 0.9871, 0.9154, 0.7307], ["O", 0.1193, 0.739, 0.6971], ["Sc", 0.7257, 0.6976, 0.7681], ["Sc", 0.4346, 0.6456, 0.7853], ["O", 0.3112, 0.7911, 0.8899], ["Sc", 0.906, 0.9568, 0.6137], ["Sc", 0.8627, 0.8534, 0.9219], ["Hf", 0.599, 0.4292, 0.6192], ["O", 0.7457, 0.8999, 0.9569], ["O", 0.633, 0.3552, 0.9355], ["O", 0.3326, 0.596, 0.8421], ["O", 0.3869, 0.5986, 0.9498], ["Hf", 0.754, 0.2344, 0.9416], ["O", 0.0726, 0.2185, 0.7868], ["O", 0.4083, 0.0686, 0.4974], ["O", 0.0379, 0.9539, 0.5775], ["O", 0.9374, 0.179, 0.7224], ["O", 0.2365, 0.355, 0.8828], ["O", 0.4913, 0.4857, 0.8847], ["O", 0.0421, 0.544, 0.5032], ["Hf", 0.4967, 0.2205, 0.5111], ["O", 0.2206, 0.6679, 0.7716], ["O", 0.4259, 0.573, 0.5036], ["O", 0.8718, 0.5206, 0.5674], ["O", 0.056, 0.5228, 0.7371], ["O", 0.3817, 0.3378, 0.4812], ["O", 0.3874, 0.2779, 0.5594], ["O", 0.1779, 0.3409, 0.6416], ["Sc", 0.8335, 0.538, 0.699], ["O", 0.166, 0.0676, 0.7323], ["Sc", 0.9852, 0.3386, 0.7364], ["Sc", 0.3732, 0.9397, 0.911], ["O", 0.3366, 0.1044, 0.7938], ["Sc", 0.0439, 0.6928, 0.7507], ["O", 0.6632, 0.5901, 0.4934], ["O", 0.9499, 0.4012, 0.6776], ["O", 0.5166, 0.033, 0.7197], ["Sc", 0.6023, 0.6834, 0.6836], ["O", 0.0052, 0.7697, 0.8063], ["O", 0.8718, 0.8033, 0.585], ["Sc", 0.3564, 0.0233, 0.7385], ["O", 0.608, 0.5842, 0.9733], ["O", 0.4853, 0.9752, 0.8636], ["O", 0.2865, 0.8851, 0.7116], ["O", 0.057, 0.1685, 0.8744], ["O", 0.7216, 0.8378, 0.8144], ["O", 0.2188, 0.4534, 0.5596], ["O", 0.5647, 0.7365, 0.8822], ["Sc", 0.2892, 0.7098, 0.7048], ["Sc", 0.3757, 0.4441, 0.5389], ["O", 0.0933, 0.0681, 0.6543], ["O", 0.2292, 0.3618, 0.8036], ["O", 0.7587, 0.4791, 0.6415], ["Hf", 0.0557, 0.5232, 0.5616], ["Sc", 0.2408, 0.7354, 0.8317], ["Sc", 0.1989, 0.2009, 0.6761], ["Sc", 0.5386, 0.6603, 0.5412], ["Sc", 0.1595, 0.7725, 0.926], ["Sc", 0.0549, 0.0718, 0.9213], ["O", 0.336, 0.1117, 0.9007], ["O", 0.5905, 0.663, 0.806], ["O", 0.5187, 0.2904, 0.636], ["O", 0.7808, 0.6903, 0.6625], ["Sc", 0.3779, 0.8252, 0.6203], ["O", 0.0874, 0.7057, 0.5678], ["Sc", 0.1917, 0.2916, 0.5831], ["O", 0.8363, 0.1996, 0.6298], ["Sc", 0.2172, 0.0351, 0.505], ["Sc", 0.6962, 0.1469, 0.5969], ["O", 0.8199, 0.6141, 0.811]]}, "definitions": "The barrier for holes is the channel's valence edge less the insulator's, and that for electrons is the insulator's conduction edge less the channel's. By our own rule, the glass's valence edge passes over one filled level for every 20 anions, which in oxides usually puts it 0.2 to 0.7 eV under the highest, and with nitrogen can put it further. Its conduction edge passes over up to as many empty levels that are spread over fewer than ten atoms.", "run_times": ["r²SCAN and HSE06 on the channel's crystal in our DFT code (8 atoms): 28 s on 16 vCPUs (AMD EPYC).", "melt, quench and vibrations of the glass with PET-MAD, 6 runs (102 atoms): 848 to 882 s each on 4 vCPUs (Intel Xeon).", "r²SCAN relaxation of the glass in our DFT code, 6 runs (102 atoms): 96 to 300 s each on 16 vCPUs (AMD EPYC, Intel Xeon).", "levels of the glass in our DFT code, once with HSE06 and twice with dielectric-dependent PBE0, 6 runs (102 atoms): 408 to 604 s each on 16 vCPUs (AMD EPYC, Intel Xeon).", "melt and quench of the insulator on the channel with PET-MAD, 10 runs (248 atoms): 587 to 1,002 s each on 16 vCPUs (AMD EPYC, Intel Xeon).", "r²SCAN relaxation of the stack in our DFT code, 10 runs (248 atoms): 270 to 643 s each on 16 vCPUs (AMD EPYC, Intel Xeon)."]}